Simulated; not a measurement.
{"formula": "Ca(OH)Cl", "space_group": "P6_3mc", "property": "point defect", "of": {"defect": "Li on Ca's site"}, "method": {"name": "HSE06 supercell at one k-point, with the atoms held where r²SCAN left them after a search in PBEsol, and corrected for its size", "program": "VASP 6.6.1, with our DFT code for the band gap and the permittivities, and pydefect 0.10.1 for the correction"}, "notes": ["Charges from +1 to −1 were calculated, in a supercell of 56 atoms whose images lie 10.2 Å apart. There, at one mean-value k-point, away from Γ, VASP relaxed twelve defect structures with PBEsol, and then, with r²SCAN, the best at each charge that the defect held. A relaxation stops, often at its first step in the second functional, once it is predicted to gain under 4 meV more in the first or 8 meV in the second, and that gain is counted. One that runs out of steps may have up to 50 meV left. The size correction (after Kumagai and Oba) uses a static permittivity of 6.2 to 7.0 by axis.", "This Li has no valence electron left to give once the defect's charge is −1, so at +1 the further holes are on the host's atoms. Only the nearest neighbours are listed, so longer bonds may be left out.", "The remaining notes are on the crystal's structure and ground state.", "The gap in r²SCAN is typically 20 to 30% too narrow, by our tests."], "caution": "Some of these results are doubtful; see the notes after them.", "values": {"host_band_gap_eV": 6.89, "stable_charges": [1, -1], "transition_levels": [{"charges": "+1/-1", "above_valence_band_eV": 1.32, "below_conduction_band_eV": 5.57}]}, "structure": {"cell": {"a": 3.866, "c": 9.81}, "sites": [["Ca", "2b", "1/3", "2/3", 0], ["O", "2a", 0, 0, 0.0667], ["H", "2a", 0, 0, 0.1652], ["Cl", "2b", "1/3", "2/3", 0.3164]], "relaxed_in": "r²SCAN", "starting_structure": "a calculated one from the Materials Project"}, "ground_state": {"method": "r²SCAN", "program": "our DFT code", "energy_above_hull_meV_per_atom": 0, "magnetic_order": "none"}, "notes_on_the_results": {"notes": ["VASP then ran HSE06 on three of the defect's structures and on the perfect cell, with the atoms held. Those are the states that were stable in r²SCAN or might become so, and the hybrid hasn't tested any other charge. The valence-band top is the perfect cell's highest level, moved by r²SCAN's step from its k-point to the true top, and the gap of 6.9 eV is HSE06's by our DFT code.", "As the Fermi level rises through the gap, the defect's charge goes from +1 to −1. (+1/−1) lies 1.32 eV above the valence-band top and 5.57 eV below the conduction-band bottom. It takes more than one electron at once (negative U), and there the charge 0 lies 0.41 eV higher.", "Counting from the valence-band top, the study from r²SCAN's energies, in the same gap, has (+1/−1) at 1.16 eV.", "At a charge of −1, it has 3 O at 2.14 Å, 3 H at 2.46 Å and 3 Cl at 3.06 Å, where Ca had 3 O at 2.33 Å, 3 H at 2.76 Å and 4 Cl at 2.87 to 3.10 Å (of which 1 Cl is now 3.08 Å away). At a charge of +1, it has 3 O at 1.92 to 2.24 Å, 2 Cl at 2.42 Å and 3 H at 2.50 to 2.76 Å, where Ca had 3 O at 2.33 Å, 3 H at 2.76 Å and 4 Cl at 2.87 to 3.10 Å (of which 2 Cl are now 3.26 to 3.82 Å away), and lies 0.7 Å off the site, and 2 O atoms have moved 1.2 Å towards the defect's site, and two O have formed a bond of 1.47 Å.", "At a charge of +1, HSE06 leaves a force of 0.8 eV/Å, net of any in the perfect cell, on an atom, so that state might gain up to some tenths of an eV by relaxing.", "HSE06 often makes so wide a gap too narrow, by a few tenths of an eV or, in the widest, by over 2 eV, so levels may lie further from one edge or both than is given, and one just inside the true gap may be missed."], "on_the_method": {"known_error": "Only two deep acceptors' levels were checked, which were 0.06 and 0.13 eV deeper than measured."}}, "run_times": {"this_property": ["Our DFT code, r²SCAN single point (8 atoms, 108 k-points): 7 s on 4 vCPUs (Intel Xeon).", "Our DFT code, HSE06 single point with band energies (8 atoms, 50 k-points, bands at 1 k-point): 7 s on 16 vCPUs (AMD EPYC).", "Our DFT code, r²SCAN single point with band energies (8 atoms, 192 k-points, bands at 4 k-points): 8 s on 4 vCPUs (Intel Xeon).", "Our DFT code, r²SCAN DFPT Γ-point phonons, permittivity and Born charges with their ground state (8 atoms, 108 k-points, further k-points of its own for the field's response): 23 s on 4 vCPUs (AMD EPYC).", "pydefect, finite-size charge corrections, 13 runs: 2 s each on 4 vCPUs, summing to 26 s.", "Its runs, timed or not, include those on the perfect crystal, and the semilocal search for the defect's structures."]}}